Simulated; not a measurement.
{"formula": "Zr5ZnSi3", "space_group": "P6_3/mcm", "property": "optical response and colour of a metal", "method": {"name": "r²SCAN", "program": "dft", "known_error": "In our tests on 21 metals, its reflectance near 633 nm missed the measured one by 4 percentage points in the median, but by 19 to 28 in copper, TiN and AuAl₂, and in an earlier test by 38 in VN."}, "notes": ["The spectrum is that of independent particles, without local fields or spin–orbit coupling. The free electrons' damping isn't calculated, but taken as 0.1 eV. The transitions between bands are smeared by 0.1 eV, and their lifetimes, which would smooth peaks and dips, are left out.", "A reflectance is a flat surface's at normal incidence, and the colour is that of its mirror reflection in daylight. They and ε are means over polarisations. The film is free-standing and has that mean ε, and the sunlight is AM1.5G. The sphere is far smaller than the wavelength, and a value for a range is a mean over photon energy.", "The lowest plasmon is taken as the first energy at which ε₁ rises through zero with an ε₂ under 2, or under 5 if that zero is sharp. The strongest peak of energy loss can lie far higher. Over 8 eV ε₁ often grazes zero, so the plasmon can be many eV wide, and another zero could have counted. Its energy hasn't been tested against measurement."], "values": {"unscreened_plasma_energy_of_free_electrons_eV": 3.07, "least_unscreened_plasma_energy_over_polarisations_eV": 2.04, "polarisation_of_plasmon_and_onset": "along c", "lowest_plasmon_eV": 17.09, "interband_onset_eV": null, "reflectance_percent": {"450 nm": 47, "550 nm": 51, "633 nm": 50, "650 nm": 49}, "permittivity_at_633_nm": {"ε1": 5.7, "ε2": 18}, "interband_ε2": {"0.5 eV": 57, "0.75 eV": 28, "1 eV": 23, "1.25 eV": 23, "1.5 eV": 20, "2 eV": 18, "3 eV": 14, "5 eV": 11}, "colour_CIELAB": {"L*": 76, "a*": -1, "b*": 3, "C*": 4}, "sunlight_absorbed_by_an_opaque_piece_percent": 47, "daylight_through_a_10_nm_film_percent": 24, "width_of_hyperbolic_range_eV": 0.0, "absorption_of_a_small_sphere_in_water_um2_per_um3": {"400 to 700 nm": 14, "700 to 1350 nm": 5.8}, "mean_interband_ε2_from_800_to_2500_nm": 27}, "structure": {"cell": {"a": 8.203, "c": 5.669}, "sites": [["Zr", "4d", "1/3", "2/3", 0], ["Zr", "6g", 0.2798, 0, 0.25], ["Zn", "2b", 0, 0, 0], ["Si", "6g", 0.6208, 0, 0.25]], "relaxed_in": "r²SCAN", "starting_structure": "a guess, made by putting other elements into another crystal's structure, and relaxing or resizing it with learned potentials"}, "ground_state": {"method": "r²SCAN", "program": "dft", "energy_above_hull_meV_per_atom": 99, "magnetic_order": "none"}, "notes_on_the_results": {"notes": ["The free electrons' plasma energy is 3.07 eV (2.0 across c and 4.5 along c). The plasmon is given for light polarised along c, where the crystal conducts best. That polarisation's ε₁ first rises through zero at 1.72 eV, but with an ε₂ of 16 that is too damped to count as a plasmon. The lowest zero that is sharp, or has little loss, is the plasmon at 17.09 eV.", "For light polarised along c, the ε₂ of the transitions between bands is already over 1 at 0.3 eV, the lowest energy that is looked at, so no onset is given. A clear window, in which it stays under 1 just above the plasmon, is looked for only where the plasmon lies under 5 eV.", "At 633 nm, by axis, ε is 9.6 + 18i across c and −2.0 + 19i along c. Depending on the polarisation, it reflects 47% across c and 55% along c, a contrast of 8 points.", "The absorption of a small sphere of it in water has no strong, clear peak between 0.5 and 5 eV, but rises to 42 μm² per μm³ by 5 eV. The sphere's plasmon needs ε₁ near −3.5 and a small ε₂.", "From 0.74 eV to 1.71 eV, ε₁ is negative for one polarisation and positive for another, and that is the widest of several such stretches. But to count as hyperbolic it has to be larger in size than ε₂ in both, and no such range is 0.05 eV wide. Within that stretch it comes nearest at 1.16 eV, where ε is 9.9 + 25i across c and −10 + 21i along c."]}, "run_times": {"this_property": ["r²SCAN single point with independent-particle optics (18 atoms, 216 k-points, 233 bands, k·p interpolation between the k-points): 3.2 min on 4 vCPUs (Intel Xeon)."]}}